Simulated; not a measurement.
{"material": "amorphous SiO₂/largely crystalline HfO₂ with an oxide layer of 75% Dy and 25% Ba", "family": "dipole layers between amorphous silica and largely crystalline hafnia", "design": {"dopant": "Dy", "codopant": "Ba", "share": 25}, "added_cations_1e14_per_cm2": {"Ba": 1.81, "Dy": 5.44}, "method": "Learned potentials made this structure. NEP89 quenched the two films, and PET-MAD relaxed them, and then, with every mass set to 25 u, melted the middle of the stack at 5000 K, held it at 3200 K for 4.5 ps, cooled it to 1400 K in 9 ps and then to 100 K, and relaxed it. r²SCAN in our DFT code at 500 eV (PAW, Γ point, dipole correction) then relaxed it for up to 12 steps, towards 0.12 eV/Å. Atoms tagged 0 stayed where the potentials put them, and those tagged 2 moved as one body. The undoped stacks' and crystalline oxides' values were calculated beforehand in our DFT code, with the same PAW files. A threshold shift is the vacuum step of a blank, which is the same stack with a layer of HfO₂, less this stack's. The learned potential is poor for open 4f shells, so it melted Y in place of Dy, and only the DFT relaxation tells the two apart. There Dy is trivalent, with its 4f electrons held in the core, so their levels are left out of the gap.", "check_against_measurements": "This method missed its check: for six elements, differences between mean shifts were 0.32 V off, where 0.25 was allowed and predicting no change gives 0.44. That supports a large change's direction, and not its size. The other quantities are unchecked. No measured shift was compared for Ba. Measured with Dy alone, in other stacks: about −0.25 V from a 1 nm cap, of which an unknown share reached the interface (Van Elshocht et al., Journal of Vacuum Science and Technology B 27, 209, 2009).", "limits": "There is no silicon channel, gate metal or fixed charge, and the layer was put at the interface by hand. The potentials have no explicit long-range electrostatics. PET-MAD's energies favour large dipoles more than r²SCAN's do, so it probably exaggerates differences between layers. The slab's free faces can set its gap. The melt's height is fixed by an assumed volume for each oxide, which the added thickness mostly repeats.", "note": "This is one small glass. Its step scatters from glass to glass by 0.6 to 1.2 V, depending on the layer, so only the mean of many is a prediction. A state's shares are as our DFT code divides it among the atoms, and another division would give other shares.", "caution": "Some of these results are doubtful; see the notes after them.", "zero_of_the_shifts": "The blank only adds HfO₂ to HfO₂, which should shift nothing, yet its vacuum step lies 0.26 ± 0.05 V from that of the stack with no layer, for an unknown cause. So the zero of these shifts is unsure by about that much, and those from the blank were mostly more negative than the measured ones.", "threshold_shift_of_all_cells_V": {"mean": -0.667, "standard_error": 0.075, "cells": 128, "mean_from_the_stack_with_no_layer": -0.402}, "r2SCAN": {"vacuum_step_hafnia_less_silica_eV": -0.791, "slab_gap_eV": 4.124, "highest_filled_state_shares": {"Si": 0.02, "O": 0.93, "Hf": 0.02, "Ba": 0.02, "Dy": 0.01}, "lowest_empty_state_shares": {"Si": 0.0, "O": 0.41, "Hf": 0.58, "Ba": 0.0, "Dy": 0.01}, "threshold_shift_V": -0.582, "largest_force_left_eV_per_angstrom": 0.097, "dopants": {"Ba": {"effective_coordination_number": 5.12, "oxygen_bond_angstrom": 2.676, "share_of_its_oxygens_on_Si": 0.85, "share_of_its_oxygens_on_Hf": 0.15}, "Dy": {"effective_coordination_number": 5.31, "oxygen_bond_angstrom": 2.258, "share_of_its_oxygens_on_Si": 0.48, "share_of_its_oxygens_on_Hf": 0.62}}, "Si_O_Si_bridges": 39, "oxygens_on_one_Si": 18, "O_O_bonds": 0}, "structure_from_the_learned_potentials": {"cell_angstrom": [10.5, 10.5, 29.0], "elements": "Si Si Si O Si O Si O O O O Si Si Si Si O O Si O Si Si O O Si O Si O O Si O O Si O Si O Si Si O Si Si Si O O O O O O O O Si O O O O Si O O O O O O O O O O O O O O O O O O Hf Hf O O O O O O O O O Hf O O O O O O O O Hf O O O Hf O Hf O O Hf O Hf Hf Hf O O O Hf O O Hf Hf O O Hf O O Hf Hf O O O Hf Hf O O Hf Hf O Hf O O O O Hf Hf O O Hf O O Ba O O O O O Ba Dy Dy Dy Dy O Dy O O O O O Dy", "tags": "1011110001110111010111011010011010000100011100000101010010010000010101112111121121112221222121112212112211222222221122221121211112112121121212211111111111111111111", "positions_angstrom": [[0.022, 5.275, 13.298], [4.583, 10.281, 6.001], [4.488, 5.961, 10.384], [1.632, 9.584, 11.034], [0.122, 9.522, 11.584], [8.322, 3.882, 10.007], [7.96, 3.932, 8.387], [3.571, 0.845, 5.243], [2.392, 4.998, 7.505], [3.324, 0.43, 12.557], [5.653, 6.915, 9.551], [7.217, 9.574, 13.473], [2.43, 1.911, 5.76], [3.107, 10.219, 11.105], [4.878, 3.04, 10.342], [3.202, 0.638, 9.764], [4.439, 0.126, 7.604], [3.183, 5.53, 13.331], [9.932, 1.533, 7.26], [8.458, 5.251, 10.995], [3.386, 0.377, 16.27], [3.152, 6.315, 9.574], [4.771, 2.489, 8.782], [9.749, 8.13, 14.133], [6.001, 2.184, 11.167], [3.667, 1.329, 8.406], [0.707, 6.526, 9.098], [2.744, 3.464, 5.332], [8.448, 7.494, 6.558], [7.956, 0.199, 14.367], [4.185, 9.021, 11.173], [3.612, 7.319, 6.288], [9.871, 5.138, 11.813], [7.721, 10.218, 5.82], [0.664, 5.128, 5.64], [2.115, 6.365, 8.337], [6.062, 6.389, 8.027], [3.534, 4.11, 14.1], [2.249, 4.91, 5.88], [8.604, 1.15, 8.113], [9.87, 1.815, 5.656], [5.224, 4.586, 10.054], [9.902, 8.604, 10.389], [5.809, 9.016, 14.012], [9.361, 3.34, 5.318], [0.924, 1.578, 5.191], [7.606, 2.42, 7.928], [9.434, 7.773, 7.836], [8.337, 8.736, 5.518], [9.853, 7.366, 9.349], [4.711, 6.505, 7.167], [3.594, 3.043, 11.292], [7.852, 10.403, 7.432], [9.937, 0.401, 11.944], [9.651, 4.77, 6.062], [9.295, 4.494, 7.635], [8.638, 6.436, 9.877], [6.132, 10.405, 5.474], [3.072, 6.178, 5.232], [8.216, 8.255, 13.562], [4.128, 8.732, 5.702], [7.008, 7.414, 7.252], [8.808, 6.131, 5.728], [6.715, 4.896, 8.016], [2.352, 7.602, 7.298], [0.269, 8.638, 12.981], [8.712, 0.802, 5.076], [10.072, 3.997, 14.178], [2.51, 1.845, 7.387], [8.611, 0.82, 9.656], [4.114, 5.951, 11.975], [7.249, 5.409, 11.96], [8.712, 1.661, 23.85], [3.309, 6.862, 19.703], [8.081, 10.242, 19.479], [6.144, 9.915, 19.362], [4.253, 1.616, 15.519], [8.682, 3.412, 21.896], [10.279, 1.832, 20.261], [2.084, 3.235, 18.471], [1.027, 8.647, 23.924], [4.42, 7.074, 18.1], [7.124, 1.226, 16.784], [2.198, 5.122, 20.043], [4.836, 5.149, 22.38], [8.715, 8.654, 23.86], [8.679, 10.4, 21.904], [1.587, 7.136, 18.615], [5.956, 3.403, 22.084], [3.466, 1.654, 23.862], [8.685, 6.911, 21.894], [9.91, 0.093, 18.08], [0.712, 6.906, 22.094], [3.556, 3.58, 19.806], [7.536, 4.162, 16.43], [7.499, 4.821, 19.474], [3.468, 8.644, 23.85], [7.426, 6.902, 23.476], [2.108, 0.292, 19.289], [10.092, 5.158, 22.381], [4.695, 3.76, 17.321], [6.826, 7.353, 19.134], [7.42, 3.407, 23.476], [3.433, 6.883, 21.902], [8.507, 6.639, 19.802], [4.033, 10.462, 19.614], [10.092, 8.652, 22.393], [3.426, 10.406, 21.905], [3.427, 3.394, 21.896], [3.466, 5.14, 23.856], [10.092, 1.655, 22.388], [1.025, 1.655, 23.918], [1.022, 5.155, 23.914], [7.423, 10.404, 23.484], [5.937, 8.522, 17.719], [9.964, 5.109, 20.295], [0.704, 3.405, 22.098], [2.177, 10.401, 23.494], [6.276, 8.65, 23.908], [0.705, 10.402, 22.11], [8.687, 3.251, 19.824], [9.565, 3.794, 16.113], [6.271, 5.154, 23.905], [7.108, 10.221, 12.003], [8.712, 5.162, 23.847], [0.732, 5.159, 18.609], [6.107, 2.67, 16.049], [0.918, 4.684, 16.571], [4.533, 1.818, 20.208], [2.175, 6.897, 23.487], [8.72, 0.235, 16.192], [9.846, 1.887, 16.06], [4.835, 1.654, 22.386], [9.412, 8.569, 19.963], [6.273, 1.66, 23.909], [7.653, 1.645, 19.605], [4.134, 8.605, 20.318], [4.844, 8.648, 22.383], [0.794, 1.508, 18.513], [5.951, 10.404, 22.1], [7.909, 9.311, 17.567], [2.176, 3.401, 23.485], [5.958, 6.899, 22.085], [4.717, 5.177, 20.086], [6.44, 6.102, 14.142], [9.955, 6.515, 14.238], [4.288, 10.233, 17.534], [6.302, 2.893, 14.158], [2.1, 1.288, 16.756], [9.899, 8.876, 15.592], [6.328, 9.507, 9.76], [10.442, 8.398, 17.81], [4.482, 2.24, 13.066], [3.749, 8.808, 13.541], [2.761, 3.416, 16.214], [1.597, 5.499, 13.011], [6.063, 5.48, 17.951], [2.987, 9.69, 15.316], [9.909, 3.446, 18.214], [9.586, 6.427, 18.088], [6.467, 7.092, 16.505], [3.622, 6.743, 14.281], [8.194, 1.601, 11.618]]}, "structure_after_r2SCAN": {"cell_angstrom": [10.5, 10.5, 29.0], "elements": "Si Si Si O Si O Si O O O O Si Si Si Si O O Si O Si Si O O Si O Si O O Si O O Si O Si O Si Si O Si Si Si O O O O O O O O Si O O O O Si O O O O O O O O O O O O O O O O O O Hf Hf O O O O O O O O O Hf O O O O O O O O Hf O O O Hf O Hf O O Hf O Hf Hf Hf O O O Hf O O Hf Hf O O Hf O O Hf Hf O O O Hf Hf O O Hf Hf O Hf O O O O Hf Hf O O Hf O O Ba O O O O O Ba Dy Dy Dy Dy O Dy O O O O O Dy", "tags": "1011110001110111010111011010011010000100011100000101010010010000010101112111121121112221222121112212112211222222221122221121211112112121121212211111111111111111111", "positions_angstrom": [[0.153, 5.184, 13.137], [4.583, 10.281, 6.001], [4.51, 5.986, 10.365], [1.629, 9.637, 10.87], [0.174, 9.458, 11.511], [8.349, 3.862, 9.985], [7.96, 3.932, 8.387], [3.571, 0.845, 5.243], [2.392, 4.998, 7.505], [3.423, 0.314, 12.513], [5.663, 6.925, 9.541], [7.33, 9.374, 13.334], [2.43, 1.911, 5.76], [3.131, 10.16, 11.055], [4.908, 3.036, 10.328], [3.276, 0.644, 9.775], [4.439, 0.126, 7.604], [3.299, 5.439, 13.29], [9.932, 1.533, 7.26], [8.516, 5.223, 10.943], [3.632, 0.266, 16.084], [3.151, 6.314, 9.58], [4.771, 2.489, 8.782], [9.931, 8.013, 13.971], [6.044, 2.149, 11.108], [3.667, 1.329, 8.406], [0.701, 6.498, 9.084], [2.744, 3.464, 5.332], [8.448, 7.494, 6.558], [8.03, 0.016, 14.23], [4.161, 8.918, 11.057], [3.612, 7.319, 6.288], [9.98, 5.205, 11.666], [7.721, 10.218, 5.82], [0.664, 5.128, 5.64], [2.115, 6.365, 8.337], [6.062, 6.389, 8.027], [3.816, 4.042, 14.009], [2.249, 4.91, 5.88], [8.604, 1.15, 8.113], [9.87, 1.815, 5.656], [5.222, 4.593, 10.058], [9.9, 8.565, 10.358], [5.949, 8.735, 13.859], [9.361, 3.34, 5.318], [0.924, 1.578, 5.191], [7.606, 2.42, 7.928], [9.434, 7.773, 7.836], [8.337, 8.736, 5.518], [9.845, 7.33, 9.329], [4.711, 6.505, 7.167], [3.654, 3.017, 11.313], [7.852, 10.403, 7.432], [9.94, 0.278, 11.969], [9.651, 4.77, 6.062], [9.295, 4.494, 7.635], [8.611, 6.413, 9.824], [6.132, 10.405, 5.474], [3.072, 6.178, 5.232], [8.408, 8.117, 13.369], [4.128, 8.732, 5.702], [7.008, 7.414, 7.252], [8.808, 6.131, 5.728], [6.715, 4.896, 8.016], [2.352, 7.602, 7.298], [0.472, 8.508, 12.833], [8.712, 0.802, 5.076], [10.12, 3.895, 13.936], [2.51, 1.845, 7.387], [8.621, 0.832, 9.662], [4.204, 6.037, 11.974], [7.328, 5.333, 11.937], [9.113, 1.618, 23.575], [3.669, 6.816, 19.427], [8.44, 10.223, 19.252], [6.505, 9.885, 19.117], [4.492, 1.524, 15.366], [9.083, 3.369, 21.621], [10.597, 1.751, 20.026], [2.377, 3.13, 18.273], [1.428, 8.604, 23.649], [4.767, 6.991, 17.82], [7.352, 1.074, 16.618], [2.612, 5.059, 19.7], [5.238, 5.106, 22.105], [9.117, 8.61, 23.585], [9.08, 10.357, 21.629], [1.938, 7.085, 18.346], [6.357, 3.36, 21.809], [3.867, 1.611, 23.587], [9.086, 6.868, 21.62], [10.221, 0.08, 17.811], [1.113, 6.863, 21.82], [3.998, 3.532, 19.443], [7.745, 4.044, 16.269], [7.881, 4.786, 19.263], [3.869, 8.601, 23.575], [7.827, 6.859, 23.202], [2.431, 0.153, 19.063], [10.493, 5.114, 22.106], [4.942, 3.616, 17.313], [7.159, 7.283, 18.946], [7.822, 3.364, 23.201], [3.834, 6.84, 21.627], [8.884, 6.602, 19.542], [4.384, 10.405, 19.383], [10.493, 8.609, 22.118], [3.828, 10.363, 21.63], [3.828, 3.351, 21.622], [3.867, 5.097, 23.581], [10.494, 1.612, 22.114], [1.426, 1.612, 23.644], [1.424, 5.112, 23.639], [7.825, 10.361, 23.209], [6.302, 8.441, 17.526], [10.363, 5.069, 20.02], [1.105, 3.362, 21.823], [2.578, 10.358, 23.219], [6.678, 8.607, 23.633], [1.106, 10.359, 21.835], [9.037, 3.2, 19.57], [9.788, 3.71, 15.904], [6.672, 5.11, 23.631], [7.116, 10.103, 11.909], [9.114, 5.118, 23.572], [1.083, 5.114, 18.332], [6.364, 2.525, 15.913], [1.206, 4.555, 16.297], [4.893, 1.764, 19.936], [2.577, 6.854, 23.212], [8.976, 0.137, 15.97], [10.013, 1.822, 15.733], [5.236, 1.611, 22.111], [9.797, 8.526, 19.691], [6.674, 1.617, 23.634], [7.977, 1.624, 19.348], [4.538, 8.542, 20.034], [5.245, 8.605, 22.109], [1.147, 1.409, 18.336], [6.352, 10.361, 21.825], [8.275, 9.222, 17.383], [2.577, 3.358, 23.21], [6.359, 6.856, 21.81], [5.11, 5.154, 19.837], [6.526, 5.938, 14.092], [10.178, 6.413, 14.134], [4.574, 10.156, 17.314], [6.566, 2.66, 14.01], [2.342, 1.188, 16.543], [10.119, 8.812, 15.382], [6.3, 9.532, 9.652], [10.792, 8.368, 17.574], [4.636, 2.106, 12.986], [3.878, 8.609, 13.386], [3.025, 3.302, 16.066], [1.746, 5.269, 12.878], [6.417, 5.407, 17.781], [3.206, 9.582, 15.147], [10.232, 3.366, 17.958], [9.935, 6.384, 17.818], [6.893, 7.017, 16.333], [3.603, 6.635, 14.306], [8.211, 1.5, 11.689]]}, "notes_on_the_results": {"known_limit": "Where our DFT code holds a lanthanide's 4f shell in the core, it uses pslibrary's PAW files with an added f projector. That projector was set by agreement with VASP, so a repeat in VASP isn't wholly independent. "}, "run_times": ["melt and quench of 2 cells with the learned potential PET-MAD, 64 runs (163 atoms): 2,041 to 4,757 s each on 4 vCPUs (AMD EPYC, Intel Xeon).", "r²SCAN relaxation in our DFT code, 128 runs (163 atoms): 119 to 1,450 s each on 16 vCPUs (AMD EPYC, Intel Xeon).", "HSE06 single point in our DFT code, 4 runs (163 atoms): 458 to 1,595 s each on 16 vCPUs (AMD EPYC, Intel Xeon)."]}